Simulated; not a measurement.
{"formula": "Rh2SnS3", "space_group": "P-3m1", "property": "orbital make-up of the electronic states", "method": {"name": "r²SCAN, with Löwdin's projections of the states", "program": "our DFT code", "known_error": "In our tests on 61 crystals, our DFT code and VASP agreed within 0.05 eV on a centre and 1 point on a share nine times in ten, but another choice of orbitals often changes a share by 10 to 60% of itself, and typically moves a centre by 0.1 eV, or by 0.3 for an early metal's d and 0.7 for a metal's p."}, "notes": ["Our DFT code projects the states on free atoms' orbitals, made orthogonal by Löwdin's method, and our own script averages over energy, so counts and shares are approximate.", "A shell's centre is the mean energy of the middle 80% of its filled states, over all its element's atoms, and its marks are the means around their 10% and 90% points. Its count includes its share of the bonds, so a formally empty shell has one too.", "Energies are from the Fermi level, and states are counted down to −12 eV, or −17 for Sn 5s, Sn 5p and S 3p. A shell may have gaps between its marks, so its centre is a mean and needn't be a level. Weight in a distant band can pull a mark far out, and the centre too.", "Densities of states are of both spins, and are converged to about 5%, except beside narrow peaks and in dips. Those at the Fermi level are averaged over about 0.1 eV, so beside a steep edge they take in its tail.", "The rest of the states lies in shells that aren't named, such as most elements' outer s, or in no orbital, as between the atoms. Most metals' empty p shells aren't projected on, so their neighbours' counts and shares take in part of that weight.", "These states are calculated without spin–orbit coupling, which would split Sn 5p."], "values": {"filled_shells": {"Rh 4d": {"electrons_per_atom": 8.0, "centre_eV": -2.58, "lower_mark_eV": -5.3, "upper_mark_eV": -0.8}, "Sn 5s": {"electrons_per_atom": 1.6, "centre_eV": -7.06, "lower_mark_eV": -9.1, "upper_mark_eV": -2.0}, "Sn 5p": {"electrons_per_atom": 1.9, "centre_eV": null, "lower_mark_eV": null, "upper_mark_eV": -1.1}, "S 3p": {"electrons_per_atom": 4.4, "centre_eV": -3.85, "lower_mark_eV": -6.2, "upper_mark_eV": -1.0}}, "states_at_the_fermi_level_per_eV_per_atom": 0.16, "mean_states_per_eV_per_atom_in_ranges_from_the_fermi_level": {"−1.5 to 0 eV": 0.91, "−0.3 to 0 eV": 0.33, "0 to 0.3 eV": 0.24, "0 to 1.5 eV": 0.27}, "shares_at_the_fermi_level_percent": {"Rh 4d": 44, "S 3p": 35, "Sn 5s": 8, "Sn 5p": 7, "the rest": 6}, "states_at_the_fermi_level_per_eV_per_atom_of_its_element": {"Rh 4d": 0.21, "Sn 5s": 0.071, "Sn 5p": 0.068, "S 3p": 0.11}}, "structure": {"cell": {"a": 7.034, "c": 5.016}, "sites": [["Rh", "1a", 0, 0, 0], ["Rh", "3e", 0.5, 0, 0], ["Sn", "2d", "1/3", "2/3", 0.3613], ["S", "6i", 0.1727, 0.8273, 0.7574]], "relaxed_in": "r²SCAN", "starting_structure": "a calculated one from the Alexandria database"}, "ground_state": {"method": "r²SCAN", "program": "our DFT code", "energy_above_hull_meV_per_atom": 101, "magnetic_order": "none"}, "notes_on_the_results": {"notes": ["Part of Sn 5p lies far down, among the s bands, which pull its lower mark down to −11.1 eV, and can pull its centre too, which comes out at −4.21 eV, so neither is given as a value.", "Within 1.5 eV of the Fermi level the density of states, per eV and atom and averaged over about 0.1 eV, is highest (1.41) at −1.10 eV. It stays above half of that from −2.18 to −0.43 eV, which reaches beyond those 1.5 eV. Within 1.5 eV of the Fermi level it is lowest (0.12) at +0.70 eV."]}, "run_times": {"this_property": ["Our DFT code, r²SCAN single point with density of states (12 atoms, 252 k-points, 1,573-point k-mesh for the density of states): 33 s on 16 vCPUs (Intel Xeon)."]}}